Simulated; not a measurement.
{"formula": "Hf2Pd3Cu2", "space_group": "C2/m", "property": "electric field gradients and quadrupole couplings", "method": {"name": "r²SCAN", "program": "our DFT code", "known_error": "In our tests on 74 crystals, 83 quadrupole couplings of various elements lay typically 10% from the measured ones, and within 25% four times in five, though small ones can be far off."}, "notes": ["The gradients are for atoms at rest. Vzz is the tensor's principal value of largest size. A coupling is the size of eQVzz/h, for the isotope's tabulated quadrupole moment Q (Stone, IAEA, INDC(NDS)-0833, 2021). A site's number counts its element's sites in the structure's order.", "Spin–orbit coupling is left out, which can move the gradients at and beside Hf. In our tests it moved some heavy elements' by next to nothing, and Bi's in Bi₂Se₃ by over half."], "caution": "Some of these results are doubtful; see the notes after them.", "values": {"sites": {"Hf": {"Vzz_1e21_V_per_m2": 5.8, "asymmetry": 0.68, "isotope": "177Hf", "quadrupole_coupling_size_MHz": 472, "highest_NQR_line_MHz": 96.2}, "Pd1": {"Vzz_1e21_V_per_m2": -16.9, "asymmetry": 0.26, "isotope": "105Pd", "quadrupole_coupling_size_MHz": 269, "highest_NQR_line_MHz": 79.7}, "Pd2": {"Vzz_1e21_V_per_m2": 2.06, "asymmetry": 0.69, "isotope": "105Pd", "quadrupole_coupling_size_MHz": 32.9, "highest_NQR_line_MHz": 9.17}, "Cu": {"Vzz_1e21_V_per_m2": 1.61, "asymmetry": 0.64, "Vzz_axis": "along b", "isotope": "63Cu", "quadrupole_coupling_size_MHz": 8.55, "highest_NQR_line_MHz": 4.56}}}, "structure": {"cell": {"a": 9.009, "b": 3.858, "c": 6.257, "beta": 94.64}, "sites": [["Hf", "4i", 0.416, 0, 0.2708], ["Pd", "2a", 0, 0, 0], ["Pd", "4i", 0.2915, 0, 0.839], ["Cu", "4i", 0.134, 0, 0.4289]], "relaxed_in": "r²SCAN", "starting_structure": "a calculated one from the Alexandria database"}, "ground_state": {"method": "r²SCAN", "program": "our DFT code", "energy_above_hull_meV_per_atom": 54, "magnetic_order": "none"}, "notes_on_the_results": {"notes": ["By Löwdin's projections, Cu's d orbitals hold 9.67 electrons, and dxy + dx²−y² − (dxz + dyz)/2 − dz² is +0.02, with z along the axis of Vzz. These counts move charge from anions to cations, so they compare only between sites with like neighbours, and to about 0.03 electron. A positive imbalance makes Vzz more positive, but uneven p orbitals, which aren't counted, often outweigh it.", "The gradient at Pd1 and Pd2 is what is left of large parts that cancel. In our repeats of gradients over 0.3 × 10²¹ V/m² that passed our other checks, our DFT code's and VASP's sizes differed by over a quarter at 3 of 36 sites of Pd and 12 of 55 of Pt.", "At Hf, Pd1 and Pd2, a coarser mesh of k-points may change the gradient by up to a quarter, or by 0.04 × 10²¹ V/m² where it is small."]}, "run_times": {"this_property": ["Our DFT code, r²SCAN single point with electric field gradients, 2 runs (7 atoms): 29 s (1,764 k-points) and 37 s (3,888 k-points) on 16 vCPUs (AMD EPYC).", "Our DFT code, r²SCAN single point (7 atoms, 864 k-points): 15 s on 16 vCPUs (AMD EPYC).", "Together these used 22 vCPU-minutes."]}}